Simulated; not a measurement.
{"property": "XPS core-level shifts at a defect", "host": "wurtzite GaN", "formula": "GaN", "space_group": "P6_3mc", "defect": "Sc on a site of Ga next to an interstitial F", "symbol": "Sc_Ga–F_i(-1)", "charge": -1, "series": ["Core-level shifts of F in wurtzite GaN", "Core-level shifts of Sc in wurtzite GaN", "Core-level shifts of the host's atoms around a guest on a site of Ga next to an interstitial F in wurtzite GaN"], "method": "Every value is calculated by DFT, and not measured, in the plane-wave PAW program VASP 6.6.1. The cell has 156 sites, on a lattice from r²SCAN in our DFT code, with one mean-value k-point, a cutoff of 410 eV, a finer grid for the density than usual and the PAW files F, Ga_d_GW, N and Sc_sv. The start is the lowest state of this charge in an earlier search of many sites, shapes and spins, in r²SCAN and HSE06. Its relaxation is in the meta-GGA r²SCAN, as a closed shell. That state's bonds, charges and core levels are used to choose at most three atoms, within 5.5 Å of the defect. On that structure, r²SCAN, the screened hybrid HSE06 and the GGA PBEsol give each one's binding energy as the difference of two total energies (ΔSCF), without and with a whole core hole. Its electron leaves the cell, the valence electrons relax, and the atoms and the other core electrons are held. The hole has no spin, and there is no spin–orbit coupling. Such an energy holds a constant of the PAW file, so only its shift is given, from a reference in the same supercell. Our own code aligns each cell with the perfect one by its far atoms' core levels, and takes out the potential of a charged defect's images, as Kumagai and Oba's point charges (Phys. Rev. B 89, 195205) in the crystal's calculated static permittivity. Bader charges are from critic2, with the smooth valence density summed in the whole density's basins, so they can differ from all-electron ones. The warm-ups start from neutral atoms' density, which in a charged cell draws a harmless warning from VASP's mixer (BRMIX).", "definitions": "A positive shift is to a higher binding energy. It's that between two peaks of one sample, with one Fermi level, in the limit of few defects. A defect that moves the Fermi level also moves all the peaks together, which isn't counted. A charged defect's own potential is counted, with no screening by free carriers or by a nearby defect of the other sign. The initial-state part is from the Kohn–Sham core level in the ground state, and the screening part is the rest, which is negative where the electrons screen the hole better than at the reference. The final state is the one that an SCF with a closed shell reached, and there are no satellites, widths or intensities. Few atoms lie beside a dilute defect, so a shift doesn't show that its peak could be seen. A small v is a vacancy.", "lab_check": "This method missed its lab check, whose mark was a mean miss of 25%. On 36 shifts of a host's atom with one or two known bonds changed, r²SCAN's mean miss was 0.63 eV, or 56% of the measured shifts' mean size (59% in HSE06 and 52% in PBEsol). Of the 34 that were measured at 0.3 eV or more, it gave 33 the right sign and 1 almost no shift, but it gave the smaller shift of Si–H in silicon the wrong sign. All are lines of O, C, Si, Ge or As, so no metal's line was checked, and none was measured at a lone defect in a bulk crystal. They are of the same bond at a surface, at an interface or in a film, where its strain, screening and charge differ. Our shift was too large in 13 of the 14 where our defect was charged (mostly O–H), and too small in 15 of the 22 where it was neutral. On 6 shifts between two forms of a guest, mostly in heavily doped or implanted samples, r²SCAN's mean miss was 2.55 eV (89%), with every sign right. Most of that miss is from two shifts in SiO₂ between forms of opposite charge, which it made about 2.5 times too large.", "known_error": "In our tests in r²SCAN, a cell about twice as large moved 35 shifts at 16 charged defects by a mean 0.02 eV (1.5% of their mean size) and at most 0.08, and 12 shifts at 6 neutral ones by a mean 0.04 eV (6%) and at most 0.15, at a deep defect in silicon. A cutoff of 600 eV with harder PAW files for the light elements moved 20 shifts by a mean 0.01 eV (0.7%). Like atoms' core levels in the perfect cells differ by up to 0.04 eV, and mostly by under 0.01, so a shift of under 0.1 eV means little. Searching 61 defects again, with three times the random moves, found a lower state at 7 of their 183 stable charges (4%).", "notes": ["A list of an atom's neighbours stops at twelve or fourteen, and may skip mere contacts, so more atoms can lie within its range of lengths."], "lines": [{"line": "F 1s", "atom": "F1", "which": "the defect's own F", "neighbours_in_r²SCAN": "1 Sc at 1.97 Å, 2 Ga at 2.01 Å and 6 N at 2.32 to 2.47 Å", "Bader_charge_in_r²SCAN_e": -0.83, "against": "the line of F_N(+2) in the same crystal", "shift_eV": {"r²SCAN": -3.35, "HSE06": -3.44, "PBEsol": -3.13}, "agreement_between_methods": "The three methods agree on the sign. They span 0.31 eV, or 9% of their mean size.", "parts_in_r²SCAN_eV": {"initial_state": -3.96, "screening": 0.61}, "alignment_and_images_included_in_r²SCAN_eV": -0.94, "reference_sites_in_r²SCAN": [{"neighbours": "4 Ga at 2.19 to 2.28 Å", "Bader_charge_e": -0.83}]}, {"line": "Sc 2p", "atom": "Sc2", "which": "the defect's own Sc", "neighbours_in_r²SCAN": "1 F at 1.97 Å and 4 N at 2.09 to 2.15 Å", "Bader_charge_in_r²SCAN_e": 1.93, "against": "the line of Sc_Ga(0) in the same crystal", "shift_eV": {"r²SCAN": -0.31, "HSE06": -0.3, "PBEsol": -0.31}, "agreement_between_methods": "The three methods agree on the sign. They span 0.01 eV, or 3% of their mean size.", "parts_in_r²SCAN_eV": {"initial_state": -0.33, "screening": 0.02}, "alignment_and_images_included_in_r²SCAN_eV": -0.29, "reference_sites_in_r²SCAN": [{"neighbours": "4 N at 2.06 to 2.07 Å", "Bader_charge_e": 1.87}]}, {"line": "N 1s", "atom": "N7", "which": "the N whose bonds the defect changes most, or one of several such, which is on or near a site of its own, 2.1 Å from the nearest part of the defect", "neighbours_in_r²SCAN": "3 Ga at 1.90 to 1.97 Å and 1 Sc at 2.11 Å", "Bader_charge_in_r²SCAN_e": -1.66, "against": "the line of N in the perfect crystal", "shift_eV": {"r²SCAN": -1.11, "HSE06": -1.13, "PBEsol": -1.09}, "agreement_between_methods": "The three methods agree on the sign. They span 0.04 eV, or 4% of their mean size.", "parts_in_r²SCAN_eV": {"initial_state": -1.19, "screening": 0.08}, "alignment_and_images_included_in_r²SCAN_eV": -0.28, "reference_sites_in_r²SCAN": [{"neighbours": "4 Ga at 1.95 Å", "Bader_charge_e": -1.61}]}], "structure_in_r²SCAN": {"shape": "One F lies between the sites, with 1 Sc at 1.97 Å, 5 Ga at 2.01 to 2.59 Å and 6 N at 2.32 to 2.47 Å. One Sc lies on a 4-fold site of Ga, with 1 F at 1.97 Å and 4 N at 2.09 to 2.15 Å. Those two atoms are 1.97 Å apart.", "largest_force_eV_per_Å": 0.02, "triplet_above_the_closed_shell_at_this_structure_and_k_point_eV": 3.16, "nearest_and_most_shifted_atoms": {"columns": "atom, x, y and z (Å from the defect's middle), Bader charge (e), and initial-state shift (eV; F 1s, Ga 2p, N 1s and Sc 2p) from its own site in the perfect crystal, or for one of the defect's own atoms from its reference", "rows": ["F1 0.781 0.450 0.404 -0.83 -3.96", "Sc2 -0.780 -0.450 -0.404 +1.93 -0.33", "Ga3 0.808 2.309 -0.353 +1.69 -0.60", "Ga4 2.405 -0.458 -0.354 +1.69 -0.60", "N5 -2.510 -1.443 -1.041 -1.69 -0.87", "N6 -0.849 1.544 -1.098 -1.66 -1.18", "N7 0.911 -1.507 -1.100 -1.66 -1.19", "N8 -0.888 -0.509 1.741 -1.63 -1.06", "N9 2.476 -0.509 1.659 -1.58 -0.69", "N10 0.796 2.400 1.659 -1.58 -0.69", "N11 2.457 1.417 -1.060 -1.61 -0.75", "Ga12 0.797 -1.364 2.239 +1.61 -0.36", "Ga13 -0.786 1.378 2.241 +1.61 -0.37", "Ga14 2.376 1.372 2.224 +1.61 -0.34", "N15 -0.795 -0.458 -3.574 -1.63 -0.21", "Ga16 -2.411 -1.389 -2.967 +1.60 -0.29"]}, "references": {"F_N(+2)": "One F lies on a 4-fold site of N, with 4 Ga at 2.19 to 2.28 Å.", "Sc_Ga(0)": "One Sc lies on a 4-fold site of Ga, with 4 N at 2.06 to 2.07 Å."}, "primitive_cell_Å": ["3.1839 0.0000 0.0000", "-1.5920 2.7574 0.0000", "0.0000 0.0000 5.1846"], "supercell_matrix": [[3, -1, 1], [-2, -3, 2], [1, -2, -2]], "nearest_image_Å": 12.6}, "run_times": ["r²SCAN relaxation in VASP, with core levels and a triplet's single point, 3 runs (156 to 157 atoms): 599 to 1,691 s each on 16 vCPUs (AMD EPYC, Intel Xeon).", "r²SCAN relaxation of the perfect cell in VASP, with core levels (156 atoms): 701 s on 16 vCPUs (AMD EPYC).", "r²SCAN single point in VASP, and its Bader charges in critic2, 4 runs (156 to 157 atoms): 527 to 791 s each on 16 vCPUs (AMD EPYC, Intel Xeon).", "r²SCAN single points without a core hole and with each, in VASP, from a semilocal warm-up, 4 runs (156 to 157 atoms): 970 to 3,441 s each on 16 vCPUs (AMD EPYC, Intel Xeon).", "HSE06 single point without a core hole, in VASP, from a semilocal warm-up, 4 runs (156 to 157 atoms): 2,467 to 3,532 s each on 16 vCPUs (AMD EPYC).", "HSE06 single point with a core hole, in VASP, from a semilocal warm-up, 6 runs (156 to 157 atoms): 1,786 to 3,754 s each on 16 vCPUs (AMD EPYC, Intel Xeon).", "PBEsol single points without a core hole and with each, in VASP, from a semilocal warm-up, 4 runs (156 to 157 atoms): 486 to 1,975 s each on 16 vCPUs (AMD EPYC, Intel Xeon).", "PBEsol single point without a core hole, in VASP, from a semilocal warm-up (156 atoms): 181 s on 16 vCPUs (Intel Xeon)."]}